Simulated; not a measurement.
{"formula": "Mg3(PO4)2", "space_group": "P-1", "property": "electric field gradients and quadrupole couplings", "method": {"name": "r²SCAN", "program": "dft", "known_error": "In our tests on 74 crystals, 83 quadrupole couplings of various elements lay typically 10% from the measured ones, and within 25% four times in five, though small ones can be far off."}, "notes": ["The gradients are for atoms at rest. Vzz is the tensor's principal value of largest size. A coupling is the size of eQVzz/h, for the isotope's tabulated quadrupole moment Q (Stone, IAEA, INDC(NDS)-0833, 2021). A site's number counts its element's sites in the structure's order.", "The remaining notes are on the crystal's structure and ground state.", "A real form can lie above another if it is made at high pressure or temperature. DFT can also misrank two forms, as r²SCAN puts rutile above anatase, and hcp Co above bcc.", "The gap in r²SCAN is typically 20 to 30% too narrow, by our tests."], "caution": "Some of these results are doubtful; see the notes after them.", "values": {"sites": {"Mg1": {"Vzz_1e21_V_per_m2": 1.42, "asymmetry": 0.35, "Vzz_axis": "towards a neighbouring O", "isotope": "25Mg", "quadrupole_coupling_size_MHz": 6.83, "highest_NQR_line_MHz": 2.0}, "Mg2": {"Vzz_1e21_V_per_m2": -2.15, "asymmetry": 0.34, "Vzz_axis": "towards a neighbouring O", "isotope": "25Mg", "quadrupole_coupling_size_MHz": 10.3, "highest_NQR_line_MHz": 3.03}, "Mg3": {"Vzz_1e21_V_per_m2": 0.65, "asymmetry": 0.94, "Vzz_axis": "at 65° to its shortest bond (to O)", "isotope": "25Mg", "quadrupole_coupling_size_MHz": 3.13, "highest_NQR_line_MHz": 0.837}, "Mg4": {"Vzz_1e21_V_per_m2": 2.01, "asymmetry": 0.99, "isotope": "25Mg", "quadrupole_coupling_size_MHz": 9.68, "highest_NQR_line_MHz": 2.56}, "Mg5": {"Vzz_1e21_V_per_m2": 1.88, "asymmetry": 0.95, "Vzz_axis": "at 90° to its shortest bond (to O)", "isotope": "25Mg", "quadrupole_coupling_size_MHz": 9.06, "highest_NQR_line_MHz": 2.42}, "Mg6": {"Vzz_1e21_V_per_m2": 3.21, "asymmetry": 0.37, "Vzz_axis": "at 84° to its shortest bond (to O)", "isotope": "25Mg", "quadrupole_coupling_size_MHz": 15.4, "highest_NQR_line_MHz": 4.51}, "P1": {"Vzz_1e21_V_per_m2": 1.91, "asymmetry": 0.66}, "P2": {"Vzz_1e21_V_per_m2": -1.21, "asymmetry": 0.17}, "P3": {"Vzz_1e21_V_per_m2": 0.57, "asymmetry": 0.81}, "P4": {"Vzz_1e21_V_per_m2": 1.65, "asymmetry": 0.8}, "O1": {"Vzz_1e21_V_per_m2": 8.81, "asymmetry": 0.29, "isotope": "17O", "quadrupole_coupling_size_MHz": 5.45, "highest_NQR_line_MHz": 1.61}, "O2": {"Vzz_1e21_V_per_m2": 9.07, "asymmetry": 0.34, "isotope": "17O", "quadrupole_coupling_size_MHz": 5.61, "highest_NQR_line_MHz": 1.65}, "O3": {"Vzz_1e21_V_per_m2": 8.34, "asymmetry": 0.38, "isotope": "17O", "quadrupole_coupling_size_MHz": 5.16, "highest_NQR_line_MHz": 1.51}, "O4": {"Vzz_1e21_V_per_m2": 8.85, "asymmetry": 0.25, "isotope": "17O", "quadrupole_coupling_size_MHz": 5.48, "highest_NQR_line_MHz": 1.62}, "O5": {"Vzz_1e21_V_per_m2": 9.09, "asymmetry": 0.28, "isotope": "17O", "quadrupole_coupling_size_MHz": 5.63, "highest_NQR_line_MHz": 1.66}, "O6": {"Vzz_1e21_V_per_m2": 9.25, "asymmetry": 0.44, "isotope": "17O", "quadrupole_coupling_size_MHz": 5.73, "highest_NQR_line_MHz": 1.66}, "O7": {"Vzz_1e21_V_per_m2": 8.87, "asymmetry": 0.36, "isotope": "17O", "quadrupole_coupling_size_MHz": 5.49, "highest_NQR_line_MHz": 1.61}, "O8": {"Vzz_1e21_V_per_m2": 8.27, "asymmetry": 0.51, "isotope": "17O", "quadrupole_coupling_size_MHz": 5.12, "highest_NQR_line_MHz": 1.47}, "O9": {"Vzz_1e21_V_per_m2": 9.43, "asymmetry": 0.42, "isotope": "17O", "quadrupole_coupling_size_MHz": 5.84, "highest_NQR_line_MHz": 1.7}, "O10": {"Vzz_1e21_V_per_m2": 8.41, "asymmetry": 0.38, "isotope": "17O", "quadrupole_coupling_size_MHz": 5.2, "highest_NQR_line_MHz": 1.52}, "O11": {"Vzz_1e21_V_per_m2": 8.4, "asymmetry": 0.1, "isotope": "17O", "quadrupole_coupling_size_MHz": 5.2, "highest_NQR_line_MHz": 1.56}, "O12": {"Vzz_1e21_V_per_m2": 9.47, "asymmetry": 0.05, "isotope": "17O", "quadrupole_coupling_size_MHz": 5.86, "highest_NQR_line_MHz": 1.76}, "O13": {"Vzz_1e21_V_per_m2": 9.37, "asymmetry": 0.28, "isotope": "17O", "quadrupole_coupling_size_MHz": 5.8, "highest_NQR_line_MHz": 1.71}, "O14": {"Vzz_1e21_V_per_m2": 9.1, "asymmetry": 0.58, "isotope": "17O", "quadrupole_coupling_size_MHz": 5.63, "highest_NQR_line_MHz": 1.6}, "O15": {"Vzz_1e21_V_per_m2": 8.92, "asymmetry": 0.38, "isotope": "17O", "quadrupole_coupling_size_MHz": 5.52, "highest_NQR_line_MHz": 1.61}, "O16": {"Vzz_1e21_V_per_m2": 9.27, "asymmetry": 0.31, "isotope": "17O", "quadrupole_coupling_size_MHz": 5.74, "highest_NQR_line_MHz": 1.69}}}, "structure": {"cell": {"a": 8.51, "b": 8.986, "c": 9.317, "alpha": 115.93, "beta": 91.43, "gamma": 114.43}, "sites": [["Mg", "2i", 0.0153, 0.392, 0.3219], ["Mg", "2i", 0.094, 0.0217, 0.7617], ["Mg", "2i", 0.0983, 0.6925, 0.1739], ["Mg", "2i", 0.4022, 0.3181, 0.3395], ["Mg", "2i", 0.4226, 0.2004, 0.6273], ["Mg", "2i", 0.4826, 0.2068, 0.9439], ["P", "2i", 0.1709, 0.3219, 0.5937], ["P", "2i", 0.23, 0.9338, 0.05], ["P", "2i", 0.2638, 0.4272, 0.0984], ["P", "2i", 0.3225, 0.8104, 0.5525], ["O", "2i", 0.0652, 0.2333, 0.4169], ["O", "2i", 0.0903, 0.4288, 0.7179], ["O", "2i", 0.0995, 0.443, 0.0523], ["O", "2i", 0.1207, 0.947, 0.1815], ["O", "2i", 0.1223, 0.8709, 0.8815], ["O", "2i", 0.1722, 0.6388, 0.5471], ["O", "2i", 0.1744, 0.169, 0.6271], ["O", "2i", 0.2542, 0.4049, 0.2534], ["O", "2i", 0.2705, 0.2612, 0.9568], ["O", "2i", 0.2877, 0.7908, 0.0435], ["O", "2i", 0.2958, 0.8192, 0.3933], ["O", "2i", 0.3428, 0.9979, 0.6989], ["O", "2i", 0.3685, 0.4408, 0.5966], ["O", "2i", 0.3952, 0.1274, 0.1108], ["O", "2i", 0.4346, 0.6093, 0.1428], ["O", "2i", 0.4992, 0.8019, 0.5702]], "relaxed_in": "r²SCAN", "starting_structure": "a calculated one from the Materials Project"}, "ground_state": {"method": "r²SCAN", "program": "dft", "energy_above_hull_meV_per_atom": 15, "magnetic_order": "none"}, "notes_on_the_results": {"notes": ["Where the asymmetry is near 1, Vzz's sign and axis say little.", "The remaining notes are on the crystal's structure and ground state.", "The crystal lies 15 meV per atom above another structure of this formula, a measured one (COD 2017953) in space group P2_1/c."]}, "run_times": {"this_property": ["r²SCAN single point with electric field gradients (52 atoms, 80 k-points): 28 s on 16 vCPUs (AMD EPYC)."]}}